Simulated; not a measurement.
{"material": "amorphous SiO₂/largely crystalline HfO₂ with an oxide layer of 75% Ca and 25% P", "family": "dipole layers between amorphous silica and largely crystalline hafnia", "design": {"dopant": "P", "codopant": "Ca", "share": 75}, "added_cations_1e14_per_cm2": {"Ca": 5.44, "P": 1.81}, "method": "Learned potentials made this structure. NEP89 quenched the two films, and PET-MAD relaxed them, and then, with every mass set to 25 u, melted the middle of the stack at 5000 K, held it at 3200 K for 4.5 ps, cooled it to 1400 K in 9 ps and then to 100 K, and relaxed it. r²SCAN at 500 eV (PAW, Γ point, dipole correction) then relaxed it for up to 12 steps, towards 0.12 eV/Å. Atoms tagged 0 stayed where the potentials put them, and those tagged 2 moved as one body. The undoped stacks' and crystalline oxides' values were calculated beforehand in the DFT code, with the same PAW files. A threshold shift is the vacuum step of a blank, which is the same stack with a layer of HfO₂, less this stack's. In trials with P alone, no chain of bonds joined the silica to the hafnia in 3 of 16 cells. The shift of such a cell is that of two separate faces with the oxide between them, and not of a bonded gate stack.", "check_against_measurements": "This method missed its check: for six elements, differences between mean shifts were 0.32 V off, where 0.25 was allowed and predicting no change gives 0.44. That supports a large change's direction, and not its size. The other quantities are unchecked. No measured shift was compared for Ca. No measured shift was compared for P.", "limits": "There is no silicon channel, gate metal or fixed charge, and the layer was put at the interface by hand. The potentials have no explicit long-range electrostatics. PET-MAD's energies favour large dipoles more than r²SCAN's do, so it probably exaggerates differences between layers. The slab's free faces can set its gap. The melt's height is fixed by an assumed volume for each oxide, which the added thickness mostly repeats.", "note": "This is one small glass. Its step scatters from glass to glass by 0.6 to 1.2 V, depending on the layer, so only the mean of many is a prediction. A state's shares are as the DFT code divides it among the atoms, and another division would give other shares.", "zero_of_the_shifts": "The blank only adds HfO₂ to HfO₂, which should shift nothing, yet its vacuum step lies 0.26 ± 0.05 V from that of the stack with no layer, for an unknown cause. So the zero of these shifts is unsure by about that much, and those from the blank were mostly more negative than the measured ones.", "threshold_shift_of_all_cells_V": {"mean": -0.69, "standard_error": 0.088, "cells": 128, "mean_from_the_stack_with_no_layer": -0.425}, "r2SCAN": {"vacuum_step_hafnia_less_silica_eV": -0.974, "slab_gap_eV": 4.337, "highest_filled_state_shares": {"O": 0.94, "Si": 0.04, "Hf": 0.0, "Ca": 0.02, "P": 0.0}, "lowest_empty_state_shares": {"O": 0.4, "Si": 0.0, "Hf": 0.59, "Ca": 0.01, "P": 0.0}, "threshold_shift_V": -0.576, "largest_force_left_eV_per_angstrom": 0.105, "dopants": {"Ca": {"effective_coordination_number": 4.51, "oxygen_bond_angstrom": 2.356, "share_of_its_oxygens_on_Si": 0.38, "share_of_its_oxygens_on_Hf": 0.46}, "P": {"effective_coordination_number": 3.96, "oxygen_bond_angstrom": 1.548, "share_of_its_oxygens_on_Si": 0.0, "share_of_its_oxygens_on_Hf": 0.5}}, "Si_O_Si_bridges": 46, "oxygens_on_one_Si": 4, "O_O_bonds": 0}, "structure_from_the_learned_potentials": {"cell_angstrom": [10.5, 10.5, 29.0], "elements": "O O Si O O O O O O O Si O O O Si Si O O Si Si O O Si Si O O Si O Si Si O Si Si Si Si Si O Si Si O Si O Si O O O O O Si O O O O O O Si O O O O O O O Si O O Si O O O O O Hf O O Hf O O O O O Hf Hf Hf O Hf O O O O Hf O O O Hf O O Hf Hf O O O O O O O Hf O O O Hf Hf Hf O O O O O O O O Hf O O O Hf Hf Hf O Hf O Hf O O Hf O O O O Hf Hf Hf O O O O O Ca Ca O P O Ca O O Ca O Ca O O P Ca O", "tags": "0101110100101101000010010111110001110000000001010000111101111101111110002112122122111122222122111122112112122111211221212211211212222112112212211111111111111111111", "positions_angstrom": [[8.918, 8.432, 8.282], [3.089, 0.34, 12.26], [9.775, 1.052, 7.048], [7.382, 10.413, 10.609], [9.438, 9.056, 10.867], [5.152, 1.134, 10.949], [4.837, 8.443, 7.88], [9.674, 6.606, 10.083], [6.283, 1.078, 8.496], [0.777, 1.049, 6.461], [6.335, 8.067, 11.638], [5.702, 6.305, 5.452], [0.813, 0.626, 11.085], [4.73, 6.569, 9.848], [7.134, 6.383, 6.324], [1.672, 1.193, 12.339], [3.78, 4.45, 5.197], [2.109, 9.531, 5.336], [1.842, 8.138, 6.178], [5.511, 2.351, 7.85], [7.445, 8.796, 12.637], [2.535, 3.349, 7.15], [4.111, 5.93, 5.847], [8.679, 3.498, 10.351], [6.579, 3.515, 7.627], [8.876, 0.584, 12.689], [0.407, 1.538, 9.816], [3.433, 5.176, 11.884], [8.381, 9.875, 11.769], [8.813, 7.943, 9.824], [4.159, 5.885, 7.471], [8.142, 3.76, 7.35], [2.794, 3.078, 8.72], [9.844, 5.822, 11.528], [2.142, 4.336, 11.328], [9.651, 0.588, 14.156], [8.94, 2.442, 6.749], [2.239, 0.499, 6.034], [9.228, 8.556, 6.691], [8.087, 7.658, 5.922], [5.133, 6.892, 8.315], [8.111, 5.044, 6.324], [3.501, 2.99, 5.886], [4.367, 2.756, 8.919], [4.866, 2.257, 6.376], [10.125, 2.764, 10.497], [2.849, 6.98, 5.529], [5.678, 4.278, 11.082], [3.508, 9.333, 8.209], [3.264, 0.193, 7.315], [6.653, 6.576, 7.866], [2.259, 8.384, 7.746], [7.221, 7.779, 10.285], [9.273, 9.676, 14.835], [2.213, 2.794, 12.06], [4.153, 10.318, 11.136], [0.204, 7.961, 6.234], [2.388, 4.261, 9.725], [7.457, 2.452, 10.522], [5.712, 6.693, 12.197], [5.071, 9.092, 11.597], [0.776, 0.918, 13.673], [8.663, 4.085, 8.86], [6.583, 1.184, 10.109], [3.47, 9.845, 9.745], [8.691, 4.646, 11.461], [4.919, 5.636, 11.199], [1.831, 1.862, 9.139], [0.79, 5.08, 11.61], [9.102, 10.183, 6.439], [2.8, 1.732, 5.103], [9.939, 0.973, 8.668], [10.416, 8.028, 23.47], [3.342, 4.839, 18.171], [1.993, 3.437, 15.64], [6.915, 2.78, 23.472], [1.565, 2.753, 19.504], [1.668, 4.074, 23.844], [3.416, 1.305, 22.083], [8.833, 8.058, 19.648], [10.414, 9.28, 21.886], [3.416, 2.779, 23.47], [5.31, 1.042, 18.34], [10.482, 9.425, 19.74], [1.737, 10.33, 20.298], [8.566, 6.541, 18.356], [8.666, 1.634, 23.897], [3.416, 6.556, 22.085], [6.917, 6.555, 22.084], [8.664, 9.323, 23.844], [8.666, 5.443, 22.372], [8.652, 10.495, 20.294], [10.417, 6.558, 22.081], [1.665, 1.632, 23.895], [3.266, 4.74, 16.043], [8.651, 2.668, 20.143], [5.252, 10.466, 20.192], [10.341, 3.898, 19.648], [3.416, 8.029, 23.471], [5.165, 1.633, 23.896], [7.083, 10.393, 18.265], [7.024, 2.415, 18.043], [10.415, 1.306, 22.084], [5.126, 5.91, 16.669], [8.85, 7.331, 16.634], [5.166, 6.883, 23.896], [5.233, 6.438, 18.691], [6.915, 9.278, 21.888], [10.415, 4.03, 21.89], [5.464, 0.162, 16.151], [6.912, 9.042, 19.821], [8.676, 1.306, 18.67], [6.917, 8.028, 23.471], [5.2, 5.122, 20.231], [10.397, 5.503, 18.276], [5.162, 4.074, 23.845], [8.662, 4.075, 23.846], [3.562, 7.545, 18.263], [6.916, 1.306, 22.084], [6.717, 7.739, 18.196], [8.668, 6.882, 23.897], [5.166, 0.193, 22.371], [1.356, 8.049, 19.224], [1.727, 5.256, 20.193], [3.415, 4.029, 21.886], [3.231, 3.68, 19.844], [6.914, 3.79, 19.749], [1.664, 0.193, 22.369], [8.63, 5.185, 20.22], [5.165, 5.443, 22.372], [5.165, 9.323, 23.845], [8.664, 0.194, 22.371], [6.915, 4.028, 21.888], [5.163, 7.928, 20.141], [3.389, 9.095, 19.73], [1.664, 9.324, 23.842], [9.328, 1.793, 15.191], [9.788, 2.868, 17.872], [3.416, 9.278, 21.887], [10.416, 2.779, 23.472], [1.769, 6.322, 18.316], [1.665, 5.444, 22.372], [1.664, 6.883, 23.896], [7.019, 5.137, 18.256], [9.698, 6.739, 12.776], [5.95, 7.553, 15.036], [4.291, 2.204, 16.856], [4.707, 2.984, 12.513], [3.813, 8.839, 16.276], [3.739, 10.214, 18.152], [4.373, 1.205, 15.634], [4.977, 2.627, 19.601], [8.15, 3.475, 16.221], [10.195, 0.077, 18.127], [3.071, 0.41, 15.481], [0.946, 1.726, 16.484], [4.654, 5.258, 14.483], [7.507, 9.202, 16.346], [4.867, 1.954, 14.425], [7.126, 5.307, 15.128], [5.791, 6.033, 15.248], [8.615, 7.375, 14.384], [2.149, 6.335, 16.324]]}, "structure_after_r2SCAN": {"cell_angstrom": [10.5, 10.5, 29.0], "elements": "O O Si O O O O O O O Si O O O Si Si O O Si Si O O Si Si O O Si O Si Si O Si Si Si Si Si O Si Si O Si O Si O O O O O Si O O O O O O Si O O O O O O O Si O O Si O O O O O Hf O O Hf O O O O O Hf Hf Hf O Hf O O O O Hf O O O Hf O O Hf Hf O O O O O O O Hf O O O Hf Hf Hf O O O O O O O O Hf O O O Hf Hf Hf O Hf O Hf O O Hf O O O O Hf Hf Hf O O O O O Ca Ca O P O Ca O O Ca O Ca O O P Ca O", "tags": "0101110100101101000010010111110001110000000001010000111101111101111110002112122122111122222122111122112112122111211221212211211212222112112212211111111111111111111", "positions_angstrom": [[8.918, 8.432, 8.282], [3.202, 0.331, 12.223], [9.775, 1.052, 7.048], [7.509, 10.458, 10.616], [9.548, 9.088, 10.84], [5.234, 1.14, 10.927], [4.837, 8.443, 7.88], [9.799, 6.613, 10.024], [6.283, 1.078, 8.496], [0.777, 1.049, 6.461], [6.473, 8.098, 11.665], [5.702, 6.305, 5.452], [0.889, 0.639, 11.074], [4.772, 6.592, 9.858], [7.134, 6.383, 6.324], [1.818, 1.207, 12.273], [3.78, 4.45, 5.197], [2.109, 9.531, 5.336], [1.842, 8.138, 6.178], [5.511, 2.351, 7.85], [7.58, 8.849, 12.643], [2.535, 3.349, 7.15], [4.111, 5.93, 5.847], [8.717, 3.519, 10.354], [6.579, 3.515, 7.627], [9.059, 0.609, 12.709], [0.423, 1.535, 9.811], [3.546, 5.181, 11.893], [8.518, 9.916, 11.774], [8.914, 7.952, 9.828], [4.159, 5.885, 7.471], [8.142, 3.76, 7.35], [2.794, 3.078, 8.72], [9.966, 5.834, 11.473], [2.258, 4.348, 11.325], [9.905, 0.636, 14.148], [8.94, 2.442, 6.749], [2.239, 0.499, 6.034], [9.228, 8.556, 6.691], [8.087, 7.658, 5.922], [5.133, 6.892, 8.315], [8.111, 5.044, 6.324], [3.501, 2.99, 5.886], [4.367, 2.756, 8.919], [4.866, 2.257, 6.376], [10.151, 2.761, 10.495], [2.849, 6.98, 5.529], [5.803, 4.341, 11.084], [3.508, 9.333, 8.209], [3.264, 0.193, 7.315], [6.653, 6.576, 7.866], [2.259, 8.384, 7.746], [7.344, 7.762, 10.321], [9.629, 9.7, 14.799], [2.35, 2.794, 12.008], [4.26, 10.314, 11.104], [0.204, 7.961, 6.234], [2.435, 4.28, 9.717], [7.497, 2.476, 10.536], [5.789, 6.748, 12.213], [5.206, 9.117, 11.567], [1.014, 0.961, 13.663], [8.663, 4.085, 8.86], [6.662, 1.19, 10.097], [3.522, 9.843, 9.743], [8.793, 4.678, 11.452], [5.02, 5.684, 11.211], [1.836, 1.865, 9.122], [0.89, 5.06, 11.62], [9.102, 10.183, 6.439], [2.8, 1.732, 5.103], [9.939, 0.973, 8.668], [11.224, 8.15, 23.484], [4.034, 4.862, 18.197], [2.656, 3.453, 15.578], [7.723, 2.902, 23.486], [2.3, 2.847, 19.62], [2.476, 4.196, 23.858], [4.223, 1.427, 22.097], [9.643, 8.2, 19.607], [11.222, 9.402, 21.9], [4.223, 2.901, 23.484], [6.064, 1.158, 18.349], [11.286, 9.563, 19.739], [2.545, 10.446, 20.311], [9.369, 6.645, 18.35], [9.474, 1.756, 23.911], [4.223, 6.678, 22.099], [7.724, 6.677, 22.098], [9.472, 9.445, 23.858], [9.474, 5.565, 22.386], [9.449, 10.624, 20.291], [11.224, 6.68, 22.095], [2.472, 1.754, 23.909], [3.928, 4.716, 16.102], [9.442, 2.772, 20.139], [6.06, 10.59, 20.198], [11.102, 3.995, 19.657], [4.224, 8.151, 23.486], [5.973, 1.755, 23.91], [7.838, 10.5, 18.261], [7.769, 2.519, 18.08], [11.223, 1.428, 22.098], [5.856, 5.818, 16.723], [9.541, 7.359, 16.592], [5.974, 7.005, 23.91], [6.033, 6.538, 18.703], [7.722, 9.4, 21.902], [11.222, 4.152, 21.904], [6.114, 0.247, 16.136], [7.705, 9.159, 19.839], [9.449, 1.414, 18.648], [7.725, 8.15, 23.485], [6.009, 5.23, 20.235], [11.186, 5.613, 18.311], [5.969, 4.196, 23.859], [9.47, 4.197, 23.86], [4.357, 7.614, 18.286], [7.724, 1.428, 22.099], [7.505, 7.826, 18.232], [9.476, 7.004, 23.911], [5.973, 0.315, 22.386], [2.154, 8.188, 19.208], [2.536, 5.383, 20.228], [4.223, 4.151, 21.901], [3.977, 3.763, 19.887], [7.7, 3.902, 19.768], [2.472, 0.315, 22.383], [9.408, 5.298, 20.238], [5.973, 5.565, 22.386], [5.973, 9.445, 23.859], [9.472, 0.316, 22.386], [7.723, 4.15, 21.903], [5.963, 8.034, 20.16], [4.173, 9.19, 19.75], [2.471, 9.446, 23.857], [9.651, 1.824, 15.216], [10.538, 2.98, 17.847], [4.224, 9.4, 21.901], [11.224, 2.901, 23.486], [2.555, 6.416, 18.363], [2.472, 5.566, 22.386], [2.472, 7.005, 23.911], [7.847, 5.214, 18.247], [9.855, 6.818, 12.662], [6.457, 7.582, 15.108], [5.021, 2.326, 16.822], [4.889, 3.012, 12.517], [4.419, 8.9, 16.29], [4.526, 10.29, 18.174], [5.016, 1.279, 15.636], [5.724, 2.733, 19.598], [8.757, 3.648, 16.266], [10.976, 0.19, 18.103], [3.69, 0.505, 15.567], [1.508, 1.751, 16.305], [5.23, 5.28, 14.519], [8.084, 9.257, 16.401], [5.429, 1.958, 14.361], [7.727, 5.395, 15.032], [6.372, 6.048, 15.267], [9.02, 7.43, 14.404], [2.892, 6.373, 16.376]]}, "run_times": ["melt and quench of 2 cells with the learned potential PET-MAD, 64 runs (163 atoms): 2,156 to 5,299 s each on 4 vCPUs (AMD EPYC, Intel Xeon).", "r²SCAN relaxation, 128 runs (163 atoms): 114 to 1,486 s each on 16 vCPUs (AMD EPYC, Intel Xeon).", "HSE06 single point, 4 runs (163 atoms): 415 to 686 s each on 16 vCPUs (AMD EPYC, Intel Xeon)."]}